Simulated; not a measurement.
{"material": "amorphous Fe₄₉Co₂₇Ta₁₈B₆", "nominal_atomic_percent": {"B": 6.0, "Co": 27.0, "Fe": 49.0, "Ta": 18.0}, "how_its_cells_were_made": "The learned potential PET-OMat-S 1.0 cooled 4 melts of about 100 atoms (starting temperature 3600 to 4200 K) at 99 to 110 K/ps, with its pressure corrected to DFT's, to 45% of their starting temperature, and then to 300 K in a few ps. VASP, in r²SCAN at one k-point, with collinear spin from a ferromagnetic start, then relaxed each glass's atoms and volume at 0 K. So fast a quench leaves more disorder than a real glass has, and the composition may really crystallise or unmix.", "cell": "Number 1 of 4. One cell's values scatter about the glass's.", "atoms_in_the_cell": {"B": 6, "Co": 26, "Fe": 48, "Ta": 18}, "structure": {"method": "A learned potential's quench, relaxed in r²SCAN by VASP.", "cubic_cell_side_angstrom": 10.668, "positions_angstrom": {"B": [[10.58, 4.24, 6.9], [6.15, 9.04, 5.22], [6.03, 5.91, 3.49], [7.19, 3.44, 4.84], [6.63, 9.95, 8.4], [6.46, 3.38, 0.51]], "Co": [[3.01, 5.02, 9.24], [7.08, 10.29, 6.48], [4.22, 8.97, 4.41], [9.17, 4.24, 4.05], [5.28, 8.96, 9.44], [0.04, 8.36, 4.93], [5.18, 0.4, 5.25], [3.7, 7.01, 7.98], [10.04, 8.95, 2.6], [1.24, 10.52, 2.72], [2.07, 0.11, 0.17], [1.81, 8.28, 7.42], [6.56, 1.98, 6.36], [9.62, 5.79, 6.1], [5.48, 8.49, 1.14], [8.64, 9.51, 8.34], [7.57, 5.87, 7.51], [0.79, 4.19, 2.84], [9.72, 2.75, 8.11], [6.74, 7.78, 3.76], [1.42, 1.88, 4.08], [2.98, 6.91, 1.17], [5.87, 1.97, 9.97], [4.88, 4.17, 10.28], [1.85, 2.14, 1.58], [0.64, 6.42, 1.91]], "Fe": [[1.14, 5.97, 7.26], [10.3, 2.78, 5.34], [9.45, 7.1, 0.48], [7.38, 7.69, 9.93], [3.35, 9.25, 1.91], [9.96, 7.48, 8.02], [8.4, 3.67, 6.5], [6.72, 1.61, 1.72], [3.04, 2.35, 10.14], [7.01, 3.54, 8.6], [9.08, 0.82, 6.46], [8.34, 9.62, 4.23], [8.58, 0.22, 2.11], [7.84, 8.64, 1.73], [9.28, 9.49, 10.65], [2.58, 4.49, 0.93], [5.47, 5.55, 8.36], [4.78, 4.96, 1.98], [1.73, 4.15, 5.34], [5.22, 0.79, 8.13], [1.85, 8.07, 3.31], [5.52, 2.44, 3.96], [7.71, 1.14, 8.46], [0.52, 9.03, 9.35], [7.24, 5.13, 10.48], [10.3, 0.28, 4.44], [7.89, 1.55, 4.3], [4.41, 3.08, 8.2], [5.83, 4.16, 6.42], [3.48, 4.92, 6.8], [6.51, 7.98, 7.68], [2.57, 5.69, 3.24], [0.98, 1.34, 6.52], [0.49, 3.36, 10.67], [4.93, 6.57, 10.47], [0.59, 6.12, 4.54], [4.57, 2.64, 1.44], [3.13, 3.36, 3.28], [4.47, 7.19, 3.0], [6.87, 6.51, 1.62], [9.51, 4.79, 1.23], [10.66, 9.7, 6.92], [4.44, 4.81, 4.5], [2.74, 7.01, 5.45], [7.03, 10.37, 10.58], [1.01, 8.66, 1.0], [7.35, 5.49, 4.97], [10.61, 0.54, 0.87]], "Ta": [[9.93, 2.34, 2.55], [10.49, 0.74, 8.99], [2.57, 0.34, 8.22], [9.49, 5.01, 9.0], [2.18, 10.05, 5.28], [8.54, 2.41, 10.66], [5.37, 6.79, 5.76], [1.05, 6.39, 9.97], [7.25, 4.02, 2.56], [3.54, 2.22, 5.85], [1.61, 3.27, 8.09], [3.55, 0.81, 3.14], [4.41, 9.25, 6.96], [8.27, 7.94, 6.0], [4.53, 0.19, 0.31], [9.03, 6.69, 3.28], [2.99, 8.57, 9.87], [6.08, 10.19, 2.97]]}}, "density": {"method": "The volume that VASP's r²SCAN gave after the learned potential's quench.", "known_error": "Against 31 measured amorphous metals it was 3% high on average, and its root-mean-square error in a change was 9%.", "g_per_cm3": 10.3}}